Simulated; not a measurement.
{"formula": "Cs2MnO4", "space_group": "Pnma", "property": "a calculation that gave no result", "of": {"calculation": "the phonons' Boltzmann equation", "settings": {"functional": "r2SCAN+U", "temperature": 300, "grain": 100}}, "method": {"name": "the phonons' Boltzmann equation, for the crystal as relaxed in r²SCAN+U (U = 1.7 eV on Mn)", "program": "dft"}, "notes": ["Those differ slightly, which adds to the error of any difference between the runs, and can by itself fail a check.", "The remaining notes are on the crystal's structure and ground state.", "In our tests on oxides, the gap in r²SCAN with a U missed measured ones by 0.5 eV on average, and was about as often too wide as too narrow.", "r²SCAN+U can choose the wrong magnetic order, or give one to a crystal that really has none."], "caution": "The crystal's structure or ground state is in some doubt; see the notes after the results.", "structure": {"cell": {"a": 8.421, "b": 6.307, "c": 11.141}, "sites": [["Cs", "4c", 0.0143, 0.25, 0.1939], ["Cs", "4c", 0.3321, 0.25, 0.9099], ["Mn", "4c", 0.2641, 0.25, 0.5804], ["O", "4c", 0.2075, 0.25, 0.439], ["O", "4c", 0.4583, 0.25, 0.5849], ["O", "8d", 0.1929, 0.0387, 0.6475]], "relaxed_in": "r²SCAN+U (U = 1.7 eV on Mn)", "starting_structure": "a measured one from the Crystallography Open Database"}, "ground_state": {"method": "r²SCAN+U", "program": "dft", "energy_above_hull_meV_per_atom": 0, "magnetic_order": "ferromagnetic", "kind_of_order_is_decided_in_this_method": false}, "notes_on_the_results": {"notes": ["It was stopped before it finished.", "The remaining notes are on the crystal's structure and ground state.", "The magnetic order is undecided, since the lowest states are too close to rank with confidence.", "The gap depends on the order: in r²SCAN+U and on the same k-points, another state, with opposed spins and no net moment, has a gap that is 0.20 eV wider."]}, "run_times": {"this_calculation": ["Drawing of randomly displaced supercells: 2 s on 4 vCPUs (AMD EPYC).", "PBEsol+U single point (28 atoms, 16 k-points, spin-polarised): 15 s on 16 vCPUs (Intel Xeon).", "PBEsol+U single point, 3 runs (28 atoms, spin-polarised): from 28 s (16 k-points) to 1.8 min (72 k-points) on 4 vCPUs (Intel Xeon), summing to 3.9 min.", "r²SCAN+U single point, with its SCF unconverged, 5 runs (spin-polarised): from 30 min (84 atoms, 12 k-points) to 73 min (140 atoms, 6 k-points) on 16 vCPUs, summing to 4.0 h.", "r²SCAN+U single point, with its SCF unconverged, 19 runs (spin-polarised): from 32 min (112 atoms, 12 k-points) to 6.7 h (140 atoms, 24 k-points) on 32 vCPUs, summing to 28 h.", "PBEsol+U search for the lowest filling of the orbitals (28 atoms, 8 k-points, spin-polarised, light settings): 7.9 min on 4 vCPUs (Intel Xeon 6975P-C).", "r²SCAN+U single point, 2 runs (spin-polarised): 4.4 min (84 atoms, 18 k-points) and 14 min (140 atoms, 9 k-points) on one H100 GPU.", "r²SCAN+U single point, 9 runs (spin-polarised): from 48 min (84 atoms, 18 k-points) to 4.5 h (140 atoms, 9 k-points) on 32 vCPUs, summing to 20 h.", "r²SCAN+U single point, 2 runs (84 atoms, 36 k-points, spin-polarised): 26 to 35 min each on 16 vCPUs (AMD EPYC).", "PBEsol+U relaxation (28 atoms, 36 k-points, spin-polarised, 6 steps): 29 s on 16 vCPUs (Intel Xeon).", "r²SCAN+U single point, out of memory, 7 runs (spin-polarised): from 10 s (112 atoms, 16 k-points) to 28 s (140 atoms, 2×2×2 k-mesh) on 32 vCPUs, summing to 2.2 min.", "PBEsol+U single point with band energies, 2 runs (28 atoms, 72 k-points, spin-polarised): 23 s (bands at 11 k-points) and 28 s (bands at 74 k-points) on 16 vCPUs.", "PBEsol+U DFPT permittivity and Born charges with their ground state (28 atoms, 72 k-points, 288-point k-mesh for the field's response in a reduced basis, spin-polarised): 7.0 min on 32 vCPUs (AMD EPYC).", "r²SCAN+U single point, 27 runs (spin-polarised): from 3.8 min (84 atoms, 12 k-points) to 39 min (140 atoms, 12 k-points) on 16 vCPUs (AMD EPYC), summing to 7.7 h.", "r²SCAN+U single point, 2 runs (spin-polarised): 15 min (140 atoms, 2×2×2 k-mesh) and 18 min (112 atoms, 16 k-points) on 32 vCPUs (AMD EPYC).", "Together these used 1742 vCPU-hours and 19 min of an H100."]}}